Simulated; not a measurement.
{"formula": "InAl3P4", "space_group": "P-43m", "property": "Raman spectrum", "method": {"name": "harmonic modes at Γ, from force constants, Born charges and Raman tensors by perturbation theory in r²SCAN, with Placzek's formula for a powder's areas at 532 nm and 300 K, off resonance", "program": "The DFT code, with our own scripts for the modes, their symmetries and their areas", "known_error": "In our tests on 40 insulators, half of 110 measured Raman lines were met within 1.4%, and nine in ten within 7%; the line of largest area was the one that is measured strongest in 8 of 10 crystals (whose spectra we took from memory), and no efficiency was set against a measured one."}, "notes": ["Strongest means of largest area. Widths aren't calculated, and a narrow line may stand taller.", "The remaining notes are on the crystal's structure and ground state.", "The gap in r²SCAN is typically 20 to 30% too narrow, by our tests."], "caution": "Some of these results are doubtful; see the notes after them.", "structure": {"cell": {"a": 5.58}, "sites": [["In", "1a", 0, 0, 0], ["Al", "3c", 0, 0.5, 0.5], ["P", "4e", 0.261, 0.261, 0.261]], "relaxed_in": "r²SCAN", "starting_structure": "an ordered model of a disordered alloy, made by putting other elements into a structure from the Materials Project or the Crystallography Open Database and relaxing it with the learned potential PET-OMat"}, "values": {"lines_allowed_by_symmetry": 6, "strongest_line_cm-1": 351, "strongest_line_percent_of_area": 48, "strongest_line_efficiency_1e-9_per_cm_per_sr": 770, "total_efficiency_1e-9_per_cm_per_sr": 1600, "lines": [{"frequency_cm-1": 102, "symmetry": "T2", "area_percent_of_strongest": 38, "kinetic_energy_and_motion": "In 44%, P 31%, Al 26%"}, {"frequency_cm-1": 310, "symmetry": "T2", "area_percent_of_strongest": 53, "kinetic_energy_and_motion": "P 63%, In 20%, Al 16%; stretches In–P"}, {"frequency_cm-1": 351, "symmetry": "A1", "area_percent_of_strongest": 100, "kinetic_energy_and_motion": "P 100%; stretches In–P"}, {"frequency_cm-1": 352, "symmetry": "E", "area_percent_of_strongest": 3, "kinetic_energy_and_motion": "P 100%"}, {"frequency_cm-1": 404, "symmetry": "T2", "area_percent_of_strongest": 5, "kinetic_energy_and_motion": "Al 80%, P 20%; stretches Al–P"}, {"frequency_cm-1": 426, "symmetry": "T2", "area_percent_of_strongest": 9, "kinetic_energy_and_motion": "Al 53%, P 47%; stretches Al–P"}], "optical_modes_by_where_symmetry_allows_them": {"Raman": "A1 + E", "Raman and infrared": "4T2", "neither Raman nor infrared": "2T1"}, "mean_electronic_permittivity": 7.85}, "ground_state": {"method": "r²SCAN", "program": "dft", "energy_above_hull_meV_per_atom": 12, "magnetic_order": "none"}, "notes_on_the_results": {"notes": ["With a least direct gap of only 2.05 eV in r²SCAN, the Raman strengths are rough, and in our test a gap of 1.2 eV gave ZnO the wrong strongest line. They grow fast as a gap narrows, so any error in the gap shows in them, and a laser of 2.33 eV that is near the real gap, or above it, gives other strengths, by resonance.", "Polar modes are given at their transverse frequencies, with only the Raman area that is scattered within about 15 cm⁻¹ of those. Their longitudinal and oblique waves scatter at other frequencies, up to 474 cm⁻¹, and are left out of the lines, the total and the shares.", "A separate calculation of its harmonic spectrum, by frozen waves, found no imaginary mode at its own wavevectors."]}, "run_times": {"this_property": ["r²SCAN DFPT Γ-point phonons, permittivity and Born charges with their ground state (8 atoms, 5×5×5 k-mesh, 5×5×5 k-mesh for the density and further k-points of its own for the field's response): 13 s on 16 vCPUs (AMD EPYC).", "r²SCAN DFPT Raman tensors and χ⁽²⁾ with their ground state (8 atoms, 4×4×4 k-mesh, 7×7×7 k-mesh for the density and further k-points of its own for the field's response): 33 s on 16 vCPUs (AMD EPYC).", "Together these used 12 vCPU-minutes."]}}